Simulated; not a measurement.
{"series": "Core levels of compounds of La, as free molecules", "what_changes": "the ligands", "about": "These values are gathered from the members' own records, and the series may have further members that aren't given here. A pair of members is compared in the methods that have both. The methods disagree on it if two put it in opposite orders, each by more than any stated margin, and it's otherwise too close to tell if one is within that margin. Signs are counted likewise. A percentage is null where the mean size is within the margin. Agreement between methods doesn't show that they're right.", "quantities": [{"quantity": "C 1s binding energy from the vacuum level, in eV", "methods_and_checks": ["Plane-wave PAW DFT in VASP 6.6.1, as the difference of total energies with and without a core hole, corrected on a surface for the hole's periodic images. Each functional takes the same structure, which r²SCAN+rVV10 in our DFT code relaxed, mostly from a learned potential's proposal. Each element's binding energies are tied to one measured line, so the functionals' agreement on their size shows little, and it's their changes between members that test them. The runs have a frozen core, and on our test molecules r²SCAN's 2p shifts of Al, Si, P and S were on average 6 to 7% larger than all-electron PySCF's, by up to 0.6 eV, and some metals' were off by as large a share or more. A small shift whose initial- and final-state parts nearly cancel can be off by a larger one. A member with unlike atoms of an element gives the sort that its note names. Unless the quantity names an element, that atom can be of another element from one member to the next, as the one that binds comes first. Outside metals each face has its own zero, its vacuum level, so a change of binding energy between faces includes that of their potentials, and spectra wouldn't show it as it stands. Members can differ in their site and coverage, and their own records have the known errors."], "members": [{"member": "LaCp3", "note": "1s of C bonded to H, 2 C and La; its sort is unchecked against measurements", "r²SCAN": 289.61, "HSE06": 289.66, "RPBE": 289.52, "PBEsol": 289.72}, {"member": "La(iPrCp)3", "note": "1s of C bonded to H, 2 C and La; only 6 of the 12 such atoms; its sort is unchecked against measurements", "r²SCAN": 289.18, "HSE06": 289.23, "RPBE": 289.09, "PBEsol": 289.29}], "agreement": {"margin": 0.1, "all methods": {"on_each_member's_sign": {"agree": 2, "disagree": 0}, "on_each_pair's_order": {"agree": 1, "disagree": 0}}, "HSE06 against r²SCAN": {"on_each_member's_sign": {"agree": 2, "disagree": 0}, "on_each_pair's_order": {"agree": 1, "disagree": 0}, "mean_difference": 0.05, "mean_absolute_difference_as_percent_of_the_mean_size": 0.0, "mean_absolute_difference_in_changes_between_members_as_percent_of_their_mean_size": 0.0}, "RPBE against r²SCAN": {"on_each_member's_sign": {"agree": 2, "disagree": 0}, "on_each_pair's_order": {"agree": 1, "disagree": 0}, "mean_difference": -0.09, "mean_absolute_difference_as_percent_of_the_mean_size": 0.0, "mean_absolute_difference_in_changes_between_members_as_percent_of_their_mean_size": 0.0}, "PBEsol against r²SCAN": {"on_each_member's_sign": {"agree": 2, "disagree": 0}, "on_each_pair's_order": {"agree": 1, "disagree": 0}, "mean_difference": 0.11, "mean_absolute_difference_as_percent_of_the_mean_size": 0.0, "mean_absolute_difference_in_changes_between_members_as_percent_of_their_mean_size": 0.0}}}]}